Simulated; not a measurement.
{"series": "Scattering at the faces of Ir (fcc), with about 8 F atoms on each nm², laid at random and annealed", "what_changes": "the face", "about": "These values are gathered from the members' own records, and the series may have further members that aren't given here. A pair of members is compared in the methods that have both. The methods disagree on it if two put it in opposite orders, each by more than any stated margin, and it's otherwise too close to tell if one is within that margin. Signs are counted likewise. A percentage is null where the mean size is within the margin. Agreement between methods doesn't show that they're right.", "quantities": [{"quantity": "drift_lost", "methods_and_checks": ["Plane-wave PAW DFT in the DFT code gave the probabilities with which the face reflects each Bloch state at the Fermi level of a half-infinite crystal into each other one. Boltzmann's equation then gave what that costs a current along the face, with the crystal's own band velocities and one mean free path for all states. Nothing is fitted. Structures were relaxed in r²SCAN (with rVV10 under a sheet), in cells about 1 nm wide, but for steps and ordered layers. A learned potential first relaxed any defects and roughness, and annealed or melted any cover that was laid at random, which may have ordered. All methods share those structures. Faces and their endings were chosen by their geometry, and not by their energies. drift_lost is 0 for a face that keeps every electron's velocity along it, and 1 for a diffuse one, and it passes 1 where electrons are turned back. One minus it is the specularity that gives a thick film the same resistivity under Fuchs' boundary condition on this crystal's own Fermi surface. That isn't the one that the free-electron formula would fit, nor the share that keeps its wavevector. The added resistivity times the thickness is for one such face on a film that is much thicker than the mean free path, and doesn't depend on that path. Both are means over the current's directions in the face, unless one is named. A point defect's cross-section is the rise in drift_lost over the flat bare face's, times the area for each defect. The atoms are frozen. Left out are roughness on scales beyond the cell, any conduction by surface states or by a covering layer itself, collisions while an electron lingers at the face, and a thin film's own quantised bands. This method missed its lab check. The main method differed from 14 measured rises in resistivity of thin single-crystal films, of 6 elemental metals, by a factor of 1.8 on average (all too low), with a guessed roughness or cover and the other face diffuse. In the one magnet it was over fourfold too low. It differed from 12 measured effects of covering or roughening a face by a factor of 2.0 on average, and on differences between one metal's covers did hardly better than predicting none. Nearly all of those measurements are from one laboratory. No compound has a firm check. Earlier calculations of scattering at faces missed too. For adsorbates in eight small cells, a cutoff of 570 eV, a thicker slab and a denser self-consistent mesh each moved drift_lost by at most 1.5%, four times the summed k-points by at most 3% (but one bare face's by 7%), and a deeper and finer relaxation by at most 6%. Cells 1.5 times as wide moved it by at most 3% for four rough faces and by +13% for an oxidised one, and raised four lone adsorbates' cross-sections by 0 to 23%. A smearing of 0.2 eV can itself change a face's reflections. Quantum wave packets, in tight-binding models fitted to DFT, were run on wide unrelaxed films 4 to 10 nm thick, with a lifetime of 15 fs. Their rise over the bulk's resistivity was the following multiple of this model's for the same finite film: 1.07 to 1.4 for rough Cu(111) and Cu(100), 1.4 to 1.6 for rough Rh(111), 1.6 to 2.4 for rough Mo(100), 0.8 to 0.9 for flat Cu(111), 1.2 to 1.3 for flat Rh(111), and 1.6 to 1.9 for flat Mo(100). On flat Cu(100) they gave a rise of 2 to 4%, where this model gives under 0.5%."], "members": [{"member": "Ir(111)", "r²SCAN": 0.818, "PBEsol": 0.825, "LAK": 0.818, "PBEsol+SOC": 0.804}, {"member": "Ir(100)", "r²SCAN": 0.809, "PBEsol": 0.802, "LAK": 0.812, "PBEsol+SOC": 0.79}], "agreement": {"margin": 0.02, "all methods": {"on_each_member's_sign": {"agree": 2, "disagree": 0}, "on_each_pair's_order": {"agree": 0, "disagree": 0, "too_close_to_tell": 1}}, "PBEsol against r²SCAN": {"on_each_member's_sign": {"agree": 2, "disagree": 0}, "on_each_pair's_order": {"agree": 0, "disagree": 0, "too_close_to_tell": 1}, "mean_difference": 0.0, "mean_absolute_difference_as_percent_of_the_mean_size": 0.9, "mean_absolute_difference_in_changes_between_members_as_percent_of_their_mean_size": null}, "LAK against r²SCAN": {"on_each_member's_sign": {"agree": 2, "disagree": 0}, "on_each_pair's_order": {"agree": 0, "disagree": 0, "too_close_to_tell": 1}, "mean_difference": 0.0015, "mean_absolute_difference_as_percent_of_the_mean_size": 0.2, "mean_absolute_difference_in_changes_between_members_as_percent_of_their_mean_size": null}, "PBEsol+SOC against r²SCAN": {"on_each_member's_sign": {"agree": 2, "disagree": 0}, "on_each_pair's_order": {"agree": 0, "disagree": 0, "too_close_to_tell": 1}, "mean_difference": -0.0165, "mean_absolute_difference_as_percent_of_the_mean_size": 2.0, "mean_absolute_difference_in_changes_between_members_as_percent_of_their_mean_size": null}}}, {"quantity": "one face's added resistivity times the film's thickness, in µΩ cm nm", "methods_and_checks": ["Plane-wave PAW DFT in the DFT code gave the probabilities with which the face reflects each Bloch state at the Fermi level of a half-infinite crystal into each other one. Boltzmann's equation then gave what that costs a current along the face, with the crystal's own band velocities and one mean free path for all states. Nothing is fitted. Structures were relaxed in r²SCAN (with rVV10 under a sheet), in cells about 1 nm wide, but for steps and ordered layers. A learned potential first relaxed any defects and roughness, and annealed or melted any cover that was laid at random, which may have ordered. All methods share those structures. Faces and their endings were chosen by their geometry, and not by their energies. drift_lost is 0 for a face that keeps every electron's velocity along it, and 1 for a diffuse one, and it passes 1 where electrons are turned back. One minus it is the specularity that gives a thick film the same resistivity under Fuchs' boundary condition on this crystal's own Fermi surface. That isn't the one that the free-electron formula would fit, nor the share that keeps its wavevector. The added resistivity times the thickness is for one such face on a film that is much thicker than the mean free path, and doesn't depend on that path. Both are means over the current's directions in the face, unless one is named. A point defect's cross-section is the rise in drift_lost over the flat bare face's, times the area for each defect. The atoms are frozen. Left out are roughness on scales beyond the cell, any conduction by surface states or by a covering layer itself, collisions while an electron lingers at the face, and a thin film's own quantised bands. This method missed its lab check. The main method differed from 14 measured rises in resistivity of thin single-crystal films, of 6 elemental metals, by a factor of 1.8 on average (all too low), with a guessed roughness or cover and the other face diffuse. In the one magnet it was over fourfold too low. It differed from 12 measured effects of covering or roughening a face by a factor of 2.0 on average, and on differences between one metal's covers did hardly better than predicting none. Nearly all of those measurements are from one laboratory. No compound has a firm check. Earlier calculations of scattering at faces missed too. For adsorbates in eight small cells, a cutoff of 570 eV, a thicker slab and a denser self-consistent mesh each moved drift_lost by at most 1.5%, four times the summed k-points by at most 3% (but one bare face's by 7%), and a deeper and finer relaxation by at most 6%. Cells 1.5 times as wide moved it by at most 3% for four rough faces and by +13% for an oxidised one, and raised four lone adsorbates' cross-sections by 0 to 23%. A smearing of 0.2 eV can itself change a face's reflections. Quantum wave packets, in tight-binding models fitted to DFT, were run on wide unrelaxed films 4 to 10 nm thick, with a lifetime of 15 fs. Their rise over the bulk's resistivity was the following multiple of this model's for the same finite film: 1.07 to 1.4 for rough Cu(111) and Cu(100), 1.4 to 1.6 for rough Rh(111), 1.6 to 2.4 for rough Mo(100), 0.8 to 0.9 for flat Cu(111), 1.2 to 1.3 for flat Rh(111), and 1.6 to 1.9 for flat Mo(100). On flat Cu(100) they gave a rise of 2 to 4%, where this model gives under 0.5%."], "members": [{"member": "Ir(111)", "r²SCAN": 4.8, "PBEsol": 4.85, "LAK": 4.84, "PBEsol+SOC": 5.01}, {"member": "Ir(100)", "r²SCAN": 6.0, "PBEsol": 5.89, "LAK": 6.09, "PBEsol+SOC": 6.07}], "agreement": {"margin": 0.3, "all methods": {"on_each_member's_sign": {"agree": 2, "disagree": 0}, "on_each_pair's_order": {"agree": 1, "disagree": 0}}, "PBEsol against r²SCAN": {"on_each_member's_sign": {"agree": 2, "disagree": 0}, "on_each_pair's_order": {"agree": 1, "disagree": 0}, "mean_difference": -0.03, "mean_absolute_difference_as_percent_of_the_mean_size": 1.5, "mean_absolute_difference_in_changes_between_members_as_percent_of_their_mean_size": 13.3}, "LAK against r²SCAN": {"on_each_member's_sign": {"agree": 2, "disagree": 0}, "on_each_pair's_order": {"agree": 1, "disagree": 0}, "mean_difference": 0.065, "mean_absolute_difference_as_percent_of_the_mean_size": 1.2, "mean_absolute_difference_in_changes_between_members_as_percent_of_their_mean_size": 4.2}, "PBEsol+SOC against r²SCAN": {"on_each_member's_sign": {"agree": 2, "disagree": 0}, "on_each_pair's_order": {"agree": 1, "disagree": 0}, "mean_difference": 0.14, "mean_absolute_difference_as_percent_of_the_mean_size": 2.6, "mean_absolute_difference_in_changes_between_members_as_percent_of_their_mean_size": 11.7}}}]}